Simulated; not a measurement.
{"formula": "La(CN2)Cl", "space_group": "P2_1/m", "property": "phonon spectrum", "method": {"name": "harmonic phonons by finite displacements in r²SCAN", "program": "The DFT code for the forces and phonopy 4.13 for the interpolation, with our own scripts for the force constants and sums", "known_error": "In our tests of r²SCAN on insulators without moments, the highest optical frequency at Γ, without any longitudinal shift, was typically 1.3% from the measured one (91 crystals) and the entropy at 298 K 1.2% (62), with nine in ten within about 6 and 4%, but one soft polar mode was 30% too low."}, "notes": ["The force constants are from frozen waves at 10 distinct wavevectors, on a superlattice that is at least 13 Å across.", "The LO–TO splitting is from Born charges and ε∞ found by perturbation theory with r²SCAN.", "The optical frequencies at Γ are without the shift of the longitudinal modes.", "The sums over the modes are given whether or not the crystal survives to each temperature, and leave out anharmonicity and thermal expansion.", "An instability between the calculated wavevectors could be missed, as could a weak one to a uniform strain.", "The Debye temperature is that of a Debye spectrum with the same mean frequency, and can lie far from the usual one, which rests on the sound waves.", "The dispersion's lines are in the reciprocal axes of the conventional cell, and run from Γ up to the wave that doubles the primitive cell. A point with * is interpolated, which is least sure for the lowest branches, and can make a real mode imaginary. At ζ = 0 the longitudinal modes have their shift for that direction.", "Wavevectors q are in the reciprocal axes of the conventional cell.", "The remaining notes are on the crystal's structure and ground state.", "The gap in r²SCAN is typically 20 to 30% too narrow, by our tests."], "values": {"has_imaginary_modes": false, "highest_frequency_cm-1": 2179, "optical_frequencies_at_gamma_cm-1": [75, 90, 118, 145, 147, 149, 177, 180, 202, 204, 208, 240, 258, 260, 262, 271, 291, 298, 308, 641, 656, 661, 673, 1316, 1325, 2043, 2058], "highest_longitudinal_frequency_at_gamma_cm-1": 2177, "frequencies_at_zone_boundary_cm-1": {"q = (0, 0, 1/2)": [44, 57, 57, 70, 98, 107, 120, 145, 169, 171, 201, 206, 217, 237, 242, 252, 261, 265, 277, 290, 298, 334, 655, 657, 661, 673, 1315, 1326, 2044, 2061], "q = (1/2, 0, 1/2)": [70, 72, 92, 95, 123, 134, 151, 154, 165, 176, 186, 188, 219, 235, 240, 246, 268, 280, 299, 302, 310, 341, 638, 658, 662, 674, 1309, 1317, 2074, 2172], "q = (1/2, 0, 0)": [73, 74, 87, 98, 127, 130, 155, 156, 165, 179, 185, 189, 219, 233, 239, 240, 263, 280, 299, 300, 313, 342, 639, 656, 662, 674, 1309, 1317, 2081, 2175], "q = (1/2, 1/2, 1/2)": [80, 80, 97, 97, 124, 124, 143, 143, 160, 160, 188, 188, 220, 220, 245, 245, 267, 267, 285, 285, 372, 372, 642, 642, 676, 676, 1312, 1312, 2059, 2059], "q = (1/2, 1/2, 0)": [83, 83, 99, 99, 121, 121, 149, 149, 164, 164, 181, 181, 213, 213, 247, 247, 272, 272, 283, 283, 371, 371, 642, 642, 677, 677, 1312, 1312, 2059, 2059], "q = (0, 1/2, 0)": [86, 86, 99, 99, 140, 140, 168, 168, 176, 176, 180, 180, 217, 217, 222, 222, 269, 269, 289, 289, 328, 328, 642, 642, 683, 683, 1318, 1318, 2054, 2054], "q = (0, 1/2, 1/2)": [86, 86, 92, 92, 141, 141, 152, 152, 175, 175, 189, 189, 216, 216, 231, 231, 270, 270, 289, 289, 327, 327, 642, 642, 683, 683, 1318, 1318, 2054, 2054]}, "dispersion_cm-1": {"(ζ, 0, 0)": {"ζ = 0": [0, 0, 0, 75, 90, 130, 145, 147, 154, 177, 180, 202, 208, 240, 248, 260, 262, 271, 291, 298, 300, 326, 643, 656, 661, 673, 1317, 1325, 2043, 2169], "ζ = 1/4*": [38, 51, 90, 93, 112, 130, 147, 154, 161, 175, 178, 198, 213, 229, 243, 256, 258, 284, 286, 304, 305, 326, 641, 656, 661, 673, 1315, 1322, 2063, 2172], "ζ = 1/2": [73, 74, 87, 98, 127, 130, 155, 156, 165, 179, 185, 189, 219, 233, 239, 240, 263, 280, 299, 300, 313, 342, 639, 656, 662, 674, 1309, 1317, 2081, 2175]}, "(0, ζ, 0)": {"ζ = 0": [0, 0, 0, 75, 90, 118, 147, 149, 160, 177, 180, 202, 204, 240, 258, 260, 262, 271, 290, 291, 308, 330, 641, 656, 673, 680, 1316, 1325, 2043, 2058], "ζ = 1/4*": [51, 61, 78, 102, 129, 131, 142, 147, 158, 171, 186, 198, 211, 225, 238, 250, 267, 276, 287, 291, 325, 327, 639, 651, 678, 683, 1314, 1324, 2046, 2055], "ζ = 1/2": [86, 86, 99, 99, 140, 140, 168, 168, 176, 176, 180, 180, 217, 217, 222, 222, 269, 269, 289, 289, 328, 328, 642, 642, 683, 683, 1318, 1318, 2054, 2054]}, "(0, 0, ζ)": {"ζ = 0": [0, 0, 0, 75, 90, 118, 145, 147, 177, 180, 196, 202, 208, 240, 240, 260, 260, 262, 271, 291, 298, 336, 655, 656, 661, 673, 1316, 1325, 2043, 2062], "ζ = 1/4*": [26, 34, 54, 69, 84, 119, 136, 145, 172, 175, 199, 204, 213, 238, 241, 255, 261, 264, 274, 290, 298, 335, 655, 657, 661, 673, 1316, 1325, 2044, 2062], "ζ = 1/2": [44, 57, 57, 70, 98, 107, 120, 145, 169, 171, 201, 206, 217, 237, 242, 252, 261, 265, 277, 290, 298, 334, 655, 657, 661, 673, 1315, 1326, 2044, 2061]}}, "density_of_states": {"bin_width_cm-1": 200, "percent_of_modes": [40, 34, 0, 13, 0, 0, 7, 0, 0, 0, 7]}, "mean_frequency_cm-1": 458, "mean_frequency_by_element_cm-1": {"La": 118, "C": 862, "N": 569, "Cl": 170}, "debye_temperature_of_the_mean_frequency_K": 878, "widest_gap_cm-1": 715, "branch_groups": [{"branches": 22, "range_cm-1": [0, 373], "kinetic_energy_percent": {"N": 37, "Cl": 27, "La": 27}}, {"branches": 4, "range_cm-1": [638, 684], "kinetic_energy_percent": {"C": 66, "N": 34}}, {"branches": 2, "range_cm-1": [1308, 1326], "kinetic_energy_percent": {"N": 99}}, {"branches": 2, "range_cm-1": [2041, 2179], "kinetic_energy_percent": {"C": 71, "N": 29}}], "zero_point_energy_meV_per_atom": 85.1, "vibrational_free_energy_meV_per_atom": {"50 K": 85, "100 K": 83, "200 K": 71, "298 K": 51, "600 K": -44, "1000 K": -221}, "vibrational_entropy_J_per_K_mol_atoms": {"50 K": 1.8, "100 K": 6.6, "200 K": 15.7, "298 K": 22.6, "600 K": 36.7, "1000 K": 48.2}, "isochoric_heat_capacity_J_per_K_mol_atoms": {"50 K": 4.0, "100 K": 10.1, "200 K": 16.0, "298 K": 18.5, "600 K": 21.7, "1000 K": 23.3}, "isochoric_specific_heat_at_298_K_J_per_g_K": 0.431, "mean_on_site_force_constant_N_per_m": {"La": 138, "C": 873, "N": 490, "Cl": 65}, "rms_displacement_along_one_axis_at_298_K_Å": {"La": 0.081, "C": 0.085, "N": 0.095, "Cl": 0.101}, "rms_displacement_along_one_axis_at_0_K_Å": {"La": 0.035, "C": 0.057, "N": 0.062, "Cl": 0.055}, "rms_displacement_by_axis_at_298_K_Å": {"La": {"a": 0.085, "b": 0.072, "c": 0.084}, "C": {"a": 0.074, "b": 0.089, "c": 0.09}, "N": {"a": 0.076, "b": 0.099, "c": 0.105}, "Cl": {"a": 0.101, "b": 0.103, "c": 0.098}}}, "structure": {"cell": {"a": 5.338, "b": 4.035, "c": 7.589, "beta": 100.43}, "sites": [["La", "2e", 0.1781, 0.25, 0.236], ["C", "2e", 0.3466, 0.25, 0.8588], ["N", "2e", 0.1225, 0.25, 0.881], ["N", "2e", 0.5676, 0.25, 0.841], ["Cl", "2e", 0.7445, 0.25, 0.4567]], "relaxed_in": "r²SCAN", "starting_structure": "a measured one from the Crystallography Open Database"}, "ground_state": {"method": "r²SCAN", "program": "dft", "energy_above_hull_meV_per_atom": 0, "magnetic_order": "none"}, "notes_on_the_results": {"notes": ["The zone's boundary is listed only where a wave doubles the cell. The softest mode there has 79% of its kinetic energy on La and 14% on N, and moves the atoms mostly along a."]}, "run_times": {"this_property": ["r²SCAN single point, 83 runs: from 10 s (10 atoms, 64 k-points) to 30 s (20 atoms, 32 k-points) on 4 vCPUs (AMD EPYC), summing to 28 min.", "r²SCAN single point, 30 runs (40 atoms, 16 k-points): 8 to 23 s each on 16 vCPUs (AMD EPYC), summing to 8.1 min.", "r²SCAN DFPT permittivity and Born charges with their ground state (10 atoms, 60 k-points, further k-points of its own for the field's response): 17 s on 16 vCPUs (AMD EPYC).", "phonopy, phonon spectrum and thermal properties from given force constants (10 atoms): 3 s on 4 vCPUs (AMD EPYC).", "phonopy, phonon density of states from given force constants (10 atoms): 2 s on 4 vCPUs (AMD EPYC).", "phonopy, phonon dispersion from given force constants (10 atoms): 2 s on 4 vCPUs (AMD EPYC).", "Together these used 4.1 vCPU-hours."]}}